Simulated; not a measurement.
{"formula": "BaPd(IO3)4", "space_group": "P1", "property": "relaxed structure and ground state", "method": {"name": "PBE0", "program": "dft", "in_general": "The crystal is relaxed with density functional theory in a plane-wave PAW code, using PBE0, a hybrid functional with a quarter of exact exchange, with spin. DFT starts from a learned potential's guess (PET-MAD or PET-OMat) where that lies near the starting structure, and from the starting structure too where the guess goes far. A few collinear magnetic orders are tried wherever a moment survives, and the relaxation keeps the starting symmetry unless such an order lowers it. All this is at 0 K, for perfectly ordered crystals, without zero-point energy, spin–orbit coupling, a Hubbard U or long-range dispersion forces. Here r²SCAN relaxes each crystal first and searches its magnetic orders. PBE0 then relaxes it again on a coarser k-mesh, and its energy is corrected to the usual mesh by the change that r²SCAN shows between the two. In HSE06, where we tested it, that leaves an error of about 2 meV per atom in an insulator, and up to 20 in a metal. Where both functionals give a crystal no moments and a gap of over 0.15 eV, and r²SCAN shows that the coarser mesh displaces its structure, that is corrected in the same way.", "caveats": ["Here k is in the reciprocal axes of the conventional cell. PBE0 is meant for wide gaps. In our tests, those that it put under 5 eV were 0.5 eV too wide on average, though ZnO's and AgCl's were a little too narrow."]}, "structure": {"cell": {"a": 5.957, "b": 7.438, "c": 8.142, "alpha": 105.16, "beta": 95.08, "gamma": 112.54}, "sites": [["Ba", "1a", -0.0069, -0.0009, 0.0051], ["Pd", "1a", 0.2256, 0.9983, 0.4727], ["I", "1a", 0.3011, 0.7023, 0.6963], ["I", "1a", 0.2963, 0.6372, 0.1759], ["I", "1a", 0.603, 0.345, 0.8483], ["I", "1a", 0.6781, 0.3035, 0.3413], ["O", "1a", 0.0277, 0.3947, 0.0898], ["O", "1a", 0.0926, 0.7919, 0.597], ["O", "1a", 0.1129, 0.7857, 0.238], ["O", "1a", 0.1777, 0.7127, 0.8913], ["O", "1a", 0.3008, 0.2179, 0.6976], ["O", "1a", 0.3444, 0.2017, 0.3438], ["O", "1a", 0.4049, 0.6311, 0.3853], ["O", "1a", 0.4724, 0.3019, 0.0342], ["O", "1a", 0.5771, 0.9398, 0.7758], ["O", "1a", 0.6276, 0.6011, 0.8843], ["O", "1a", 0.6976, 0.0679, 0.2356], ["O", "1a", 0.8045, 0.3478, 0.5639]], "relaxed_in": "PBE0", "starting_structure": "a measured one from the Crystallography Open Database", "before_relaxation": {"space_group": "P1", "cell": {"a": 5.753, "b": 7.33, "c": 8.119, "alpha": 105.49, "beta": 94.39, "gamma": 112.42}, "sites": [["Ba", "1a", 0, 0, 0], ["Pd", "1a", 0.2128, 0.9973, 0.4757], ["I", "1a", 0.2985, 0.6913, 0.6889], ["I", "1a", 0.3077, 0.6441, 0.1756], ["I", "1a", 0.6072, 0.3428, 0.8489], ["I", "1a", 0.6821, 0.307, 0.3455], ["O", "1a", 0.0314, 0.3975, 0.0949], ["O", "1a", 0.0744, 0.7745, 0.5884], ["O", "1a", 0.1074, 0.7906, 0.2329], ["O", "1a", 0.1694, 0.6942, 0.8845], ["O", "1a", 0.2884, 0.212, 0.7066], ["O", "1a", 0.3424, 0.2166, 0.3568], ["O", "1a", 0.4244, 0.6466, 0.3865], ["O", "1a", 0.4844, 0.3097, 0.0453], ["O", "1a", 0.5784, 0.938, 0.7711], ["O", "1a", 0.6264, 0.6029, 0.8772], ["O", "1a", 0.6944, 0.0628, 0.227], ["O", "1a", 0.8134, 0.3406, 0.5641]]}}, "values": {"volume_Å3_per_atom": 17.46, "density_g_per_cm3": 4.98, "formation_energy_eV_per_atom": -0.623, "band_gap_eV": 4.72, "least_direct_gap_eV": 4.76, "magnetic_order": "none"}, "measured": ["Measured at an unlisted temperature: a = 5.753 Å, b = 7.330 Å, c = 8.119 Å, α = 105.49°, β = 94.39° and γ = 112.42° (Sun et al., Inorganic Chemistry, 2010; COD 4316840). The relaxed volume is 5.2% larger. In the measured cell, the relaxed fractional coordinates put every atom within 0.14 Å of its measured place."], "notes_on_the_results": {"notes": ["Relaxed BaPd(IO₃)₄: space group P1, 18 atoms in the primitive cell, 17.46 Å³ per atom, 4.98 g/cm³", "Neighbours: Ba has 10 O (8 at 2.75 to 2.97 and 2 at 3.48 to 3.60 Å) [2 more O at 4.20 to 4.23 Å]. Pd has 4 O (1 at 1.99, 1 at 2.00 and 2 at 2.01 Å) [PdO₄ square, angles 85 to 94°]. I1, I2, I3 and I4 have 3 O at 1.79 to 1.84 Å [IO₃ trigonal pyramid]. O1, O4, O8, O9, O10 and O11 have 1 I at 1.79 to 1.81 Å and 1 Ba at 2.75 to 2.82 Å. O2 and O5 have 1 I at 1.83 to 1.84 Å, 1 Pd at 1.99 to 2.01 Å (I–O–Pd 120 to 123°) and 1 Ba at 3.48 to 3.60 Å. O3 and O6 have 1 I at 1.84 Å, 1 Pd at 2.00 to 2.01 Å (I–O–Pd 116 to 118°) and 1 Ba at 2.94 to 2.97 Å. O7 and O12 have 1 I at 1.79 Å. The shortest Ba–Pd distance is 3.94 Å and Ba–I 3.95 Å.", "Formation energy: −0.623 eV per atom, from bcc Ba (space group Im-3m), fcc Pd (space group Fm-3m, ferromagnetic in the lowest state that our search found in PBE0, unlike the real metal), solid I₂ (space group Cmce) and O₂ molecules.", "Magnetism: no moments.", "r²SCAN had relaxed the crystal to 16.90 Å³ per atom.", "Band gap (PBE0): 4.72 eV, indirect, from the zone-boundary point k = (0, 0, 0.5) to the zone-boundary point k = (0.5, 0, −0.5). The least direct gap is 4.76 eV, at the zone-boundary point k = (0.5, 0, −0.5). On this structure r²SCAN's gap is 2.39 eV, and its least direct gap is 2.44 eV. Here k is in the reciprocal axes of the conventional cell. PBE0 is meant for wide gaps. In our tests, those that it put under 5 eV were 0.5 eV too wide on average, though ZnO's and AgCl's were a little too narrow."]}, "run_times": {"this_calculation": ["r²SCAN single point, 3 runs (18 atoms): from 10 s (36 k-points, spin-polarised) to 23 s (140 k-points) on 16 vCPUs (AMD EPYC), summing to 50 s.", "r²SCAN single point (18 atoms, 24 k-points): 18 s on 4 vCPUs (Intel Xeon).", "r²SCAN relaxation (18 atoms, 36 k-points, 8 steps): 14 s on 16 vCPUs (AMD EPYC).", "PBE0 relaxation (18 atoms, 24 k-points, 8 steps): 77 s on 16 vCPUs (AMD EPYC).", "r²SCAN single point with band energies, 3 runs (18 atoms, 36 k-points): from 10 s (bands at 46 k-points) to 33 s (bands at 155 k-points) on 16 vCPUs, summing to 55 s.", "PBE0 single point with band energies (18 atoms, 36 k-points, bands at 2 k-points): 46 s on 16 vCPUs (AMD EPYC).", "Together these used 66 vCPU-minutes."]}}